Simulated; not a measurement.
{"formula": "Li5TaO5", "space_group": "C2/m", "property": "point defect", "of": {"defect": "Mg on Li's site", "site": ["Li", "4i", 0.2856, 0, 0.1535]}, "method": {"name": "r²SCAN supercell at one k-point, searched from several starting structures in PBEsol, corrected for its size, and set against HSE06's band edges", "program": "VASP 6.6.1, with our DFT code for the band edges and the permittivity, and pydefect 0.10.1 for the correction", "known_error": "Twenty donors' levels were 0.15 eV from measured ones on average, but the seven deeper than 0.1 eV were 0.4 off and the worst 1.4; formation energies were 0.5 eV off for Schottky and Frenkel pairs, nearly all in halides, and a like calculation of neutral oxygen vacancies was 0.8 eV off."}, "notes": ["Charges from +1 to −1 were calculated, in a supercell of 88 atoms whose images lie 9.7 Å apart. There, at one mean-value k-point, away from Γ, VASP relaxed twelve defect structures with PBEsol, and then, with r²SCAN, the best at each charge that the defect held. A relaxation stops, often at its first step in the second functional, once it is predicted to gain under 4 meV more in the first or 8 meV in the second, and that gain is counted. One that runs out of steps may have up to 50 meV left. The size correction (after Kumagai and Oba) uses a static permittivity of 12 to 33 by axis. Of three sites it is on the one that is lowest at a charge of +1, by 0.37 and 0.60 eV in PBEsol. Its other charges were started only there, and on another site its levels may differ.", "Only the nearest neighbours are listed, so longer bonds may be left out. In such a compound of Ta, HSE06's gap may be too wide as well as too narrow, and the levels' depths err with it. The edges' error also passes into the formation energies of charged states, and of those with a shallow or localised carrier.", "The remaining notes are on the crystal's structure and ground state.", "In a wide-gap oxide of Ti, V, Nb, Ta, Mo or W, the gap in r²SCAN is typically 0 to 15% below the measured edge of absorption, by our tests."], "caution": "Some of these results are doubtful; see the notes after them.", "structure": {"cell": {"a": 9.709, "b": 3.993, "c": 5.794, "beta": 108.64}, "sites": [["Li", "2a", 0, 0, 0], ["Li", "4i", 0.2856, 0, 0.1535], ["Li", "4i", 0.3081, 0, 0.6393], ["Ta", "2c", 0, 0, 0.5], ["O", "2d", 0, 0.5, 0.5], ["O", "4i", 0.1459, 0, 0.3265], ["O", "4i", 0.1569, 0, 0.8177]], "relaxed_in": "r²SCAN", "starting_structure": "a calculated one from the Materials Project"}, "values": {"host_band_gap_eV": 5.37, "stable_charges": [1, 0], "further_charges_may_be_stable": true, "transition_levels": [{"charges": "+1/0", "above_valence_band_eV": 4.7, "below_conduction_band_eV": 0.67, "kind": "electron localised at the defect"}], "formation_energy_with_fermi_level_at_valence_band_top_eV": {"+1": -3.62, "0": 1.08}, "formation_energy_with_fermi_level_in_mid_gap_eV": -0.94, "growth_for_these_energies": {"favours_the_defect": "most", "chemical_potentials_from_elements_at_0_K_eV": {"Mg": -0.76, "Li": -0.38}, "in_equilibrium_with": ["elemental Ta", "solid Li₂O from the Materials Project", "solid Li₈Ta₂O₉ (structure by analogy)", "solid MgO from the Materials Project"]}, "unpaired_electrons": {"+1": 0, "0": 1}, "capture_of_a_carrier": {"charge_before": 0, "captures": "hole", "zero_phonon_line_eV": 4.7, "relaxation_energy_eV": 0.62, "mean_phonon_energy_meV": 91, "huang_rhys_factor": 6.8, "classical_barrier_to_nonradiative_capture_eV": 6.71, "emission_peak_if_radiative_eV": 4.08, "emission_width_at_300_K_eV": 0.58}}, "ground_state": {"method": "r²SCAN", "program": "our DFT code", "energy_above_hull_meV_per_atom": 4, "magnetic_order": "none"}, "notes_on_the_results": {"notes": ["Aligned by the mean electrostatic potential, HSE06's valence-band top lies 0.76 eV below r²SCAN's, and its conduction-band bottom 0.30 eV above r²SCAN's, whose gap is 4.31 eV with the supercell's settings. These values leave out spin–orbit coupling, which narrows the ground state's gap by 0.05 eV. Unless it is said below, a deep level stays put while those edges move, so its depth changes by that edge's shift.", "At the level (+1/0) the electron is localised on and around one Ta (one with 6 O neighbours). Its energy is taken from the orbital that it fills, in the distorted cell with that orbital empty, since r²SCAN would spread it out, and moves with the conduction-band bottom from r²SCAN to HSE06. It isn't known whether the defect can turn negative, since no starting structure put a second electron into the first one's distortion.", "At a charge of +1, it has 5 O at 1.95 to 2.15 Å, where Li had 4 O at 1.93 to 2.07 Å. At a charge of 0 the defect has the localised electron. 42% of its orbital is on one Ta, with 37% in all on three more Ta, up to 5.8 Å away. The first Ta's 6 bonds to O, of 1.95 to 2.04 Å, lengthen by between 0.01 and 0.05 Å.", "These energies put the crystal 4 meV per atom above its competing phases of other formulas, which is within the functional's error, so it is taken as level with them, which narrows the chemical potentials' range or fixes them.", "At a charge of 0 the defect can capture a hole from the valence-band top, which frees 4.70 eV. The atoms then move, by 0.8 amu^½ Å in mass-weighted distance, and give 0.62 eV to phonons, so the emission peaks at 4.08 eV. Of that relaxation, 0.40 eV is the correction for the cell's size, mostly for the ions' polarisation beyond it. The motion and its forces are only those within the cell. By the forces that set off that motion, the phonons' mean energy is 91 meV, and so the Huang–Rhys factor is 6.8. That makes the band 0.56 eV wide at half its height in the cold, and 0.58 eV at 300 K. The two states' parabolas cross 6.7 eV up, which is the classical barrier to capture without light. Any error in HSE06's gap passes into these energies. Stiff modes rule the phonons' mean energy, so the Huang–Rhys factor is a lower bound. The hole is taken from its band's edge, though by this method it first traps itself in this crystal, by 0.81 eV, which would lower the zero-phonon line by as much. In our tests in GaN, this method's emission peaks were 0.15 to 0.9 eV too low.", "At a charge of −1 the extra electrons spread widely from each of the search's usual starting structures that settled in PBEsol, whose conduction band lies too low. So four distorted starting structures were relaxed again at a k-point where that band lies 0.21 eV higher. None gave a settled structure with those electrons localised in the gap. A DX centre isn't ruled out.", "By this method an electron also traps itself in the perfect crystal, by 0.42 eV, so no more than the rest of its depth binds it to the defect.", "O₂ is taken as no richer than at 1000 K and 1 bar, and all else is at 0 K. With the Fermi level less than 3.62 eV above the valence-band top its energy is below zero, so it would form until it had pushed the Fermi level back.", "The remaining notes are on the crystal's structure and ground state.", "Learned potentials relaxed some other structures of this formula and put them higher, and DFT didn't calculate them, so one may still be lower."]}, "run_times": {"this_property": ["Our DFT code, r²SCAN single point (11 atoms, 100 k-points): 6 s on 4 vCPUs (AMD EPYC).", "Our DFT code, HSE06 single point with band energies (11 atoms, 50 k-points, bands at 5 k-points): 25 s on 16 vCPUs (AMD EPYC).", "Our DFT code, r²SCAN single point with band energies (11 atoms, 240 k-points, bands at 4 k-points): 8 s on 4 vCPUs (AMD EPYC).", "Our DFT code, r²SCAN DFPT Γ-point phonons, permittivity and Born charges with their ground state (11 atoms, 100 k-points, further k-points of its own for the field's response): 19 s on 16 vCPUs (AMD EPYC).", "pydefect, finite-size charge corrections, 17 runs: 2 to 7 s each on 4 vCPUs, summing to 57 s.", "Its runs, timed or not, include those on the perfect crystal, and any on an element, but not those behind its hull of competing phases."]}}